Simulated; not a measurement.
{"formula": "BaSe2S", "space_group": "P-42_1m", "property": "spin–orbit splittings at the band edges", "method": {"name": "r²SCAN with spin–orbit coupling", "program": "dft", "known_error": "In our tests on 11 semiconductors with no atom heavier than tellurium, r²SCAN's split-off energies were typically 5% under the measured ones (in Carrier and Wei, arXiv:cond-mat/0403409), while its gaps are usually too narrow, and its spin splittings have had only one test against measurement (Sakano et al., arXiv:1205.3005)."}, "notes": ["The bands, and so the gap, were made self-consistent with spin–orbit coupling, with no atom moved.", "Coordinates of k are in the reciprocal axes of the conventional cell.", "The remaining notes are on the crystal's structure and ground state.", "The gap in r²SCAN+rVV10 is typically 20 to 30% too narrow, by our tests."], "structure": {"cell": {"a": 7.139, "c": 4.301}, "sites": [["Ba", "2a", 0, 0, 0], ["Se", "4e", 0.1872, 0.6872, 0.4787], ["S", "2c", 0, 0.5, 0.1984]], "relaxed_in": "r²SCAN+rVV10", "starting_structure": "a calculated one from the Open Quantum Materials Database"}, "values": {"r²SCAN_gap_without_the_coupling_eV": 1.32, "r²SCAN_gap_with_the_coupling_eV": 1.26, "valence_top_at": "Γ", "conduction_bottom_at": "near k = (0, 0, 0.15)", "valence_spin_splitting_meV": 0, "valence_spin_splitting_coefficient_α_eV_Å": 0.05, "conduction_spin_splitting_meV": 0}, "ground_state": {"method": "r²SCAN+rVV10", "program": "dft", "energy_above_hull_meV_per_atom": 52, "magnetic_order": "none"}, "notes_on_the_results": {"notes": ["Without the coupling, neither edge is a threefold level that lies clear of the other bands, so no split-off energy is given.", "Spins at the valence edge: the band's two branches lie within 1 meV of each other. Near Γ they part by 2αk, with a linear coefficient α of 0.05 eV Å across [0 0 1] and next to nothing along it. The two branches carry next to no spin.", "Spins at the conduction edge: the band's two branches lie within 1 meV of each other. The edge is a valley away from the k-points at which time reversal makes them meet, so it has no linear coefficient. Of such points the band comes nearest to the edge at Γ, 92 meV higher, near which its branches part by 2αk, with α of 0.13 eV Å across [0 0 1] and next to nothing along it."]}, "run_times": {"this_property": ["r²SCAN single point, 2 runs (8 atoms): 8 s (48 k-points) and 13 s (180 k-points) on 4 vCPUs (AMD EPYC).", "r²SCAN single point with band energies, 3 runs (8 atoms, 48 k-points): from 10 s (bands at 10 k-points) to 19 s (bands at 48 k-points) on 4 vCPUs (AMD EPYC), summing to 39 s.", "r²SCAN+SOC single point with band energies (8 atoms, 48 k-points, with a search for the band edges over many further k-points): 33 s on 16 vCPUs (AMD EPYC).", "Together these used 13 vCPU-minutes."]}}